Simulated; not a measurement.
{"formula": "Hf6Co23", "space_group": "Fm-3m", "property": "shifts of the vibrations at Γ with pressure", "method": {"name": "harmonic modes at Γ, from force constants by displacements in r²SCAN, in cells with 2% less and more volume, with the shape and atoms relaxed, in the same magnetic order", "program": "The DFT code, with our own scripts for the modes and their slopes", "known_error": "In our only test on a metal, Sb, the slope was nearly twice the measured one, while in 14 insulators without moments, half of 62 measured slopes, all under 10 cm⁻¹ per GPa, were met within 0.4."}, "notes": ["A Grüneisen parameter is −d ln ν/d ln V, and a slope is that times the frequency over the bulk modulus, both at zero pressure and 0 K.", "In our tests, two codes' Grüneisen parameters differed by up to 0.15 for lines above 170 cm⁻¹, and mostly by up to 0.4 for those from 90 to 150, and none under 90 was compared. For a line near 90 cm⁻¹ that pressure softens fast, they were −5.9 and −4.4.", "In our tests on 20 non-magnetic metals in r²SCAN, 1.5 times the k-points along each axis changed the highest line's Grüneisen parameter by 3% or less in 18, and by 10 and 14% in the other two.", "The k-points can move a metal's low modes far: in our tests a denser mesh raised one by half in one metal, and made a large imaginary one real in another.", "The values leave out spin–orbit coupling.", "The remaining notes are on the crystal's structure and ground state.", "r²SCAN can give a metal moments that are too large, or that the real one lacks, and can choose the wrong order."], "caution": "Some of these results are doubtful; see the notes after them.", "structure": {"cell": {"a": 11.414}, "sites": [["Hf", "24e", 0.2902, 0, 0], ["Co", "4a", 0, 0, 0], ["Co", "24d", 0, 0.25, 0.25], ["Co", "32f", 0.1218, 0.1218, 0.1218], ["Co", "32f", 0.3265, 0.3265, 0.3265]], "relaxed_in": "r²SCAN", "starting_structure": "a calculated one from the Materials Project"}, "values": {"highest_mode_slope_cm-1_per_GPa": 3.7, "highest_mode_gruneisen_parameter": 2.04, "least_gruneisen_parameter_of_modes_from_50_cm-1": 0.99, "modes": [{"frequency_cm-1": 78, "symmetry": "Eg", "allowed_in": "Raman", "gruneisen_parameter": 1.5, "slope_cm-1_per_GPa": 0.6, "kinetic_energy_and_motion": "Hf 90%"}, {"frequency_cm-1": 97, "symmetry": "T1g", "allowed_in": "neither Raman nor infrared", "gruneisen_parameter": 1.8, "slope_cm-1_per_GPa": 1.0, "kinetic_energy_and_motion": "Hf 93%"}, {"frequency_cm-1": 103, "symmetry": "T2g", "allowed_in": "Raman", "gruneisen_parameter": 2.5, "slope_cm-1_per_GPa": 1.4, "kinetic_energy_and_motion": "Hf 90%"}, {"frequency_cm-1": 107, "symmetry": "T2u", "allowed_in": "neither Raman nor infrared", "gruneisen_parameter": 1.9, "slope_cm-1_per_GPa": 1.1, "kinetic_energy_and_motion": "Hf 84%, Co 16%"}, {"frequency_cm-1": 107, "symmetry": "T1u", "allowed_in": "infrared", "gruneisen_parameter": 1.7, "slope_cm-1_per_GPa": 1.0, "kinetic_energy_and_motion": "Hf 83%, Co 17%"}, {"frequency_cm-1": 114, "symmetry": "A1g", "allowed_in": "Raman", "gruneisen_parameter": 2.5, "slope_cm-1_per_GPa": 1.6, "kinetic_energy_and_motion": "Hf 100%"}, {"frequency_cm-1": 128, "symmetry": "T1u", "allowed_in": "infrared", "gruneisen_parameter": 2.0, "slope_cm-1_per_GPa": 1.4, "kinetic_energy_and_motion": "Hf 60%, Co 40%"}, {"frequency_cm-1": 141, "symmetry": "T2u", "allowed_in": "neither Raman nor infrared", "gruneisen_parameter": 1.3, "slope_cm-1_per_GPa": 1.0, "kinetic_energy_and_motion": "Co 89%"}, {"frequency_cm-1": 163, "symmetry": "T1u", "allowed_in": "infrared", "gruneisen_parameter": 1.8, "slope_cm-1_per_GPa": 1.6, "kinetic_energy_and_motion": "Co 99%"}, {"frequency_cm-1": 164, "symmetry": "Eu", "allowed_in": "neither Raman nor infrared", "gruneisen_parameter": 1.8, "slope_cm-1_per_GPa": 1.6, "kinetic_energy_and_motion": "Co 100%"}, {"frequency_cm-1": 171, "symmetry": "T2g", "allowed_in": "Raman", "gruneisen_parameter": 1.36, "slope_cm-1_per_GPa": 1.3, "kinetic_energy_and_motion": "Co 98%"}, {"frequency_cm-1": 174, "symmetry": "T1g", "allowed_in": "neither Raman nor infrared", "gruneisen_parameter": 1.61, "slope_cm-1_per_GPa": 1.5, "kinetic_energy_and_motion": "Co 95%"}, {"frequency_cm-1": 176, "symmetry": "Eu", "allowed_in": "neither Raman nor infrared", "gruneisen_parameter": 1.39, "slope_cm-1_per_GPa": 1.4, "kinetic_energy_and_motion": "Co 100%"}, {"frequency_cm-1": 179, "symmetry": "T2u", "allowed_in": "neither Raman nor infrared", "gruneisen_parameter": 0.99, "slope_cm-1_per_GPa": 1.0, "kinetic_energy_and_motion": "Co 100%"}, {"frequency_cm-1": 185, "symmetry": "T1u", "allowed_in": "infrared", "gruneisen_parameter": 1.12, "slope_cm-1_per_GPa": 1.1, "kinetic_energy_and_motion": "Co 96%"}, {"frequency_cm-1": 195, "symmetry": "T2g", "allowed_in": "Raman", "gruneisen_parameter": 1.79, "slope_cm-1_per_GPa": 1.9, "kinetic_energy_and_motion": "Co 92%"}, {"frequency_cm-1": 197, "symmetry": "Eg", "allowed_in": "Raman", "gruneisen_parameter": 1.97, "slope_cm-1_per_GPa": 2.1, "kinetic_energy_and_motion": "Co 90%"}, {"frequency_cm-1": 211, "symmetry": "T1u", "allowed_in": "infrared", "gruneisen_parameter": 1.26, "slope_cm-1_per_GPa": 1.5, "kinetic_energy_and_motion": "Co 100%"}, {"frequency_cm-1": 213, "symmetry": "A2u", "allowed_in": "neither Raman nor infrared", "gruneisen_parameter": 1.61, "slope_cm-1_per_GPa": 1.9, "kinetic_energy_and_motion": "Co 100%"}, {"frequency_cm-1": 216, "symmetry": "T2g", "allowed_in": "Raman", "gruneisen_parameter": 1.5, "slope_cm-1_per_GPa": 1.8, "kinetic_energy_and_motion": "Co 100%"}, {"frequency_cm-1": 221, "symmetry": "T1u", "allowed_in": "infrared", "gruneisen_parameter": 1.41, "slope_cm-1_per_GPa": 1.7, "kinetic_energy_and_motion": "Co 93%"}, {"frequency_cm-1": 233, "symmetry": "T1g", "allowed_in": "neither Raman nor infrared", "gruneisen_parameter": 1.79, "slope_cm-1_per_GPa": 2.3, "kinetic_energy_and_motion": "Co 98%"}, {"frequency_cm-1": 233, "symmetry": "T2u", "allowed_in": "neither Raman nor infrared", "gruneisen_parameter": 1.84, "slope_cm-1_per_GPa": 2.4, "kinetic_energy_and_motion": "Co 100%"}, {"frequency_cm-1": 241, "symmetry": "T1u", "allowed_in": "infrared", "gruneisen_parameter": 1.91, "slope_cm-1_per_GPa": 2.5, "kinetic_energy_and_motion": "Co 99%"}, {"frequency_cm-1": 254, "symmetry": "A1g", "allowed_in": "Raman", "gruneisen_parameter": 1.48, "slope_cm-1_per_GPa": 2.1, "kinetic_energy_and_motion": "Co 100%"}, {"frequency_cm-1": 260, "symmetry": "T2u", "allowed_in": "neither Raman nor infrared", "gruneisen_parameter": 1.99, "slope_cm-1_per_GPa": 2.9, "kinetic_energy_and_motion": "Co 96%"}, {"frequency_cm-1": 266, "symmetry": "T1u", "allowed_in": "infrared", "gruneisen_parameter": 2.15, "slope_cm-1_per_GPa": 3.1, "kinetic_energy_and_motion": "Co 100%"}, {"frequency_cm-1": 280, "symmetry": "Eg", "allowed_in": "Raman", "gruneisen_parameter": 1.78, "slope_cm-1_per_GPa": 2.7, "kinetic_energy_and_motion": "Co 100%"}, {"frequency_cm-1": 282, "symmetry": "A2u", "allowed_in": "neither Raman nor infrared", "gruneisen_parameter": 1.57, "slope_cm-1_per_GPa": 2.4, "kinetic_energy_and_motion": "Co 100%"}, {"frequency_cm-1": 293, "symmetry": "A2u", "allowed_in": "neither Raman nor infrared", "gruneisen_parameter": 1.75, "slope_cm-1_per_GPa": 2.8, "kinetic_energy_and_motion": "Co 100%"}, {"frequency_cm-1": 299, "symmetry": "A1g", "allowed_in": "Raman", "gruneisen_parameter": 1.34, "slope_cm-1_per_GPa": 2.2, "kinetic_energy_and_motion": "Co 100%"}, {"frequency_cm-1": 302, "symmetry": "T2g", "allowed_in": "Raman", "gruneisen_parameter": 1.6, "slope_cm-1_per_GPa": 2.7, "kinetic_energy_and_motion": "Co 100%"}, {"frequency_cm-1": 327, "symmetry": "T1u", "allowed_in": "infrared", "gruneisen_parameter": 1.98, "slope_cm-1_per_GPa": 3.6, "kinetic_energy_and_motion": "Co 100%"}, {"frequency_cm-1": 328, "symmetry": "Eu", "allowed_in": "neither Raman nor infrared", "gruneisen_parameter": 2.04, "slope_cm-1_per_GPa": 3.7, "kinetic_energy_and_motion": "Co 100%"}], "bulk_modulus_GPa": 182}, "ground_state": {"method": "r²SCAN", "program": "dft", "energy_above_hull_meV_per_atom": 0, "magnetic_order": "ferromagnetic"}, "notes_on_the_results": {"notes": ["If it's really a metal, free electrons largely hide the infrared lines.", "A separate calculation of its harmonic spectrum, by frozen waves, found no imaginary mode at its own wavevectors."]}, "run_times": {"this_property": ["r²SCAN relaxation in a fixed cell, 3 runs (29 atoms, 6×6×6 k-mesh, spin-polarised, 3 steps): 59 to 68 s each on 16 vCPUs (AMD EPYC), summing to 3.2 min.", "r²SCAN finite-difference Γ-point phonons with their ground state, 3 runs (29 atoms, 6×6×6 k-mesh, spin-polarised): 40 to 93 min each on 16 vCPUs, summing to 3.4 h.", "Together these used 55 vCPU-hours."]}}